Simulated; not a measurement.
{"formula": "K3PaU2As6", "space_group": "C2/m", "property": "magnetic ordering temperature, exchange couplings and magnons", "method": {"name": "r²SCAN linear response, with a classical Monte Carlo", "program": "The DFT code and UppASD 6.0.2", "known_error": "Our tests had too few crystals with such spins to give its error."}, "notes": ["The spins are turned slightly, with all the electrons free to relax, and the energy is mapped on E = −Σ J e·e over pairs of unit vectors, so a positive J favours parallel spins.", "The response is on a k-mesh of 100 points, with 132 empty bands and a smearing of 0.05 eV.", "The Curie–Weiss temperature is much rougher than an ordering temperature, and can have the wrong sign where couplings compete.", "With the same couplings, quantum spins S would have mean-field and Curie–Weiss temperatures (S + 1)/S times as large as these classical ones.", "The remaining notes are on the crystal's structure and ground state.", "Few compounds of Pa have been made, so a missing competing phase is likelier than usual.", "A partly filled 5f shell has several states in r²SCAN, and a calculation can end in one that is up to 0.1 eV per atom above the lowest, with another gap and another ranking of the magnetic orders.", "The ground state's moments on uranium are the spins alone, without the orbital moments that spin–orbit coupling brings. The real moments on uranium, and their order, may be quite different, or they may vanish.", "r²SCAN+rVV10 can choose the wrong magnetic order, or give one to a crystal that really has none."], "caution": "Some of these results are doubtful; see the notes after them.", "structure": {"cell": {"a": 7.357, "b": 12.743, "c": 7.897, "beta": 108.09}, "sites": [["K", "2a", 0, 0, 0], ["K", "4g", 0, 0.3334, 0], ["Pa", "2d", 0, 0.5, 0.5], ["U", "4h", 0, 0.1666, 0.5], ["As", "4i", 0.2283, 0, 0.6896], ["As", "8j", 0.2306, 0.3325, 0.6895]], "relaxed_in": "r²SCAN+rVV10", "starting_structure": "a calculated one from the Alexandria database"}, "values": {"neel_temperature_K": null}, "ground_state": {"method": "r²SCAN+rVV10", "program": "dft", "energy_above_hull_meV_per_atom": 26, "magnetic_order": "antiferromagnetic"}, "notes_on_the_results": {"notes": ["Because of the f moments of U, none of the figures below is given as a value.", "In this calculation it is an insulator. Its spins are U 1.16 μB, with what they induce around them. Spin–orbit coupling is left out, and the functional describes the f moments of U badly, so what follows may be far from the truth.", "The chief couplings in meV, each with the first atom's number of such neighbours and how their spins lie: U–U −12.5 (3 at 4.25 Å, opposed), +0.13 (6 at 7.36 Å, parallel), −2.5 (3 at 8.50 Å, opposed), −0.17 (4 at 8.97 Å, half opposed).", "All of one atom's couplings add up to: U +45.1 meV. In such a sum each counts as positive where it favours this order. The model fades them out between 7 and 14 Å, and each sum is of the faded ones, though the chief couplings are given whole. In the model, parallel spins lie 45 meV per spin above this order, with the structure held.", "In the model this order is stable against every small turn, so no spiral, canting or other order lies lower.", "In a classical Monte Carlo (UppASD) it orders at 80 K, against 175 K in mean field. In one direction its order has next to no stiffness, since its layers or chains are hardly coupled or since couplings cancel, and a lone layer or chain of such spins never quite orders. So the Monte Carlo's figure is only an estimate: the temperature at which the order spreads across the finite sample that was simulated, or across one of its layers. Whether and where the real crystal orders would depend on its anisotropy and on quantum fluctuations, which are left out. The Curie–Weiss temperature is −171 K for these classical spins.", "Magnons, by UppASD's linear spin-wave theory without anisotropy: their band is 79 meV wide, and long waves travel at 43 km/s in the fastest direction and 0.96 in the slowest.", "The remaining notes are on the crystal's structure and ground state.", "At its size, the gap in r²SCAN+rVV10 is typically 20 to 40% too narrow, by our tests, and can be under half the real one."]}, "run_times": {"this_property": ["r²SCAN single point (12 atoms, 45 k-points, spin-polarised, light settings): 40 s on 4 vCPUs (Intel Xeon).", "r²SCAN single point with exchange couplings (12 atoms, 100 k-points, spin-polarised): 7.9 min on 32 vCPUs (Intel Xeon).", "UppASD, classical Heisenberg Monte Carlo temperature scan with the model's ground state and spin waves (2 spins and 60 couplings per cell, supercells of some thousands of spins): 33 s on 16 vCPUs (AMD EPYC).", "Together these used 4.4 vCPU-hours."]}}